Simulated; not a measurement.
{"formula": "Ca2LaInSe4", "space_group": "P2/m", "property": "phonon spectrum", "method": {"name": "harmonic phonons by finite displacements in r²SCAN+rVV10", "program": "The DFT code for the forces and phonopy 4.13 for the interpolation, with our own scripts for the force constants and sums", "known_error": "In our tests on crystals that r²SCAN makes metals without moments, the entropy at 298 K was typically 2% from the measured one and at worst 13% too low (13 crystals), the highest optical frequency at Γ, without any longitudinal shift, typically 4% and at worst 14% (14), and the zone's boundary wasn't tested."}, "notes": ["The force constants are from frozen waves at 8 distinct wavevectors, on a superlattice that is at least 8 Å across. The softest waves were calculated again with more k-points.", "The electrons are smeared by 0.15 eV, which weakens any anomaly that comes from the Fermi surface.", "The sums over the modes are given whether or not the crystal survives to each temperature, and leave out anharmonicity, thermal expansion and the electrons' part.", "The k-points can move a metal's low modes far: in our tests a denser mesh raised one by half in one metal, and made a large imaginary one real in another.", "An instability that the Fermi surface causes between the calculated wavevectors could be missed, as could a weak one to a uniform strain.", "The Debye temperature is that of a Debye spectrum with the same mean frequency, and can lie far from the usual one, which rests on the sound waves.", "Wavevectors q are in the reciprocal axes of the conventional cell."], "caution": "Some of these results are doubtful; see the notes after them.", "values": {"has_imaginary_modes": false, "highest_frequency_cm-1": 243, "optical_frequencies_at_gamma_cm-1": [55, 56, 73, 76, 87, 103, 103, 114, 115, 117, 125, 129, 138, 139, 141, 146, 161, 176, 186, 210, 221], "frequencies_at_zone_boundary_cm-1": {"q = (1/2, 0, 1/2)": [27, 41, 41, 42, 63, 67, 70, 92, 93, 99, 117, 117, 120, 129, 134, 142, 146, 148, 155, 163, 186, 188, 201, 219], "q = (1/2, 0, 0)": [47, 49, 59, 68, 69, 77, 82, 88, 89, 97, 101, 110, 119, 122, 126, 131, 144, 147, 148, 180, 182, 188, 208, 243], "q = (0, 0, 1/2)": [49, 51, 54, 60, 74, 79, 84, 89, 90, 99, 102, 114, 116, 118, 120, 130, 142, 148, 151, 161, 187, 206, 217, 227], "q = (1/2, 1/2, 1/2)": [50, 54, 55, 61, 73, 79, 93, 96, 109, 113, 117, 117, 119, 122, 129, 137, 142, 144, 152, 161, 173, 183, 211, 220], "q = (0, 1/2, 1/2)": [53, 60, 71, 74, 83, 90, 98, 99, 102, 103, 105, 118, 126, 127, 127, 130, 145, 149, 151, 159, 167, 184, 214, 218], "q = (0, 1/2, 0)": [56, 59, 61, 64, 78, 81, 98, 106, 106, 109, 119, 120, 121, 133, 135, 136, 136, 145, 153, 153, 182, 185, 207, 210], "q = (1/2, 1/2, 0)": [60, 63, 65, 74, 79, 84, 86, 101, 108, 112, 113, 116, 121, 125, 130, 131, 141, 141, 143, 166, 174, 184, 213, 216]}, "dispersion_cm-1": {"(ζ, 0, 0)": {"ζ = 0": [0, 0, 0, 55, 56, 73, 76, 87, 103, 103, 114, 115, 117, 125, 129, 138, 139, 141, 146, 161, 176, 186, 210, 221], "ζ = 1/8*": [12, 16, 23, 55, 59, 74, 76, 87, 101, 101, 113, 118, 118, 122, 129, 138, 142, 143, 147, 157, 179, 186, 210, 224], "ζ = 1/4*": [26, 31, 46, 56, 66, 75, 76, 88, 97, 101, 110, 116, 120, 120, 126, 140, 143, 146, 147, 162, 182, 187, 210, 231], "ζ = 3/8*": [40, 44, 57, 64, 72, 72, 77, 87, 95, 99, 105, 111, 116, 122, 129, 133, 143, 146, 147, 174, 183, 188, 208, 240], "ζ = 1/2": [47, 49, 59, 68, 69, 77, 82, 88, 89, 97, 101, 110, 119, 122, 126, 131, 144, 147, 148, 180, 182, 188, 208, 243]}, "(0, ζ, 0)": {"ζ = 0": [0, 0, 0, 55, 56, 73, 76, 87, 103, 103, 114, 115, 117, 125, 129, 138, 139, 141, 146, 161, 176, 186, 210, 221], "ζ = 1/8*": [16, 27, 42, 60, 64, 74, 86, 87, 102, 105, 111, 116, 118, 124, 131, 136, 138, 140, 152, 158, 173, 189, 206, 219], "ζ = 1/4*": [32, 48, 63, 66, 76, 84, 87, 99, 101, 106, 114, 115, 122, 130, 132, 134, 136, 137, 152, 165, 166, 197, 197, 214], "ζ = 3/8*": [46, 58, 63, 69, 73, 85, 98, 103, 104, 109, 114, 116, 128, 132, 134, 134, 136, 144, 149, 157, 179, 187, 204, 211], "ζ = 1/2": [56, 59, 61, 64, 78, 81, 98, 106, 106, 109, 119, 120, 121, 133, 135, 136, 136, 145, 153, 153, 182, 185, 207, 210]}, "(0, 0, ζ)": {"ζ = 0": [0, 0, 0, 55, 56, 73, 76, 87, 103, 103, 114, 115, 117, 125, 129, 138, 139, 141, 146, 161, 176, 186, 210, 221], "ζ = 1/8*": [15, 16, 26, 55, 59, 73, 77, 87, 101, 103, 113, 116, 118, 122, 130, 133, 143, 145, 147, 157, 179, 186, 213, 221], "ζ = 1/4*": [29, 32, 49, 55, 65, 74, 79, 88, 96, 102, 109, 118, 118, 119, 126, 131, 145, 147, 151, 156, 187, 187, 216, 225], "ζ = 3/8*": [42, 45, 54, 63, 69, 77, 82, 88, 91, 101, 104, 115, 118, 120, 120, 130, 143, 148, 150, 160, 187, 199, 217, 227], "ζ = 1/2": [49, 51, 54, 60, 74, 79, 84, 89, 90, 99, 102, 114, 116, 118, 120, 130, 142, 148, 151, 161, 187, 206, 217, 227]}}, "density_of_states": {"bin_width_cm-1": 20, "percent_of_modes": [0, 1, 9, 13, 11, 17, 16, 13, 5, 6, 7, 1, 0]}, "mean_frequency_cm-1": 120, "mean_frequency_by_element_cm-1": {"Ca": 164, "La": 102, "In": 73, "Se": 115}, "debye_temperature_of_the_mean_frequency_K": 231, "widest_gap_cm-1": 0, "zero_point_energy_meV_per_atom": 22.4, "vibrational_free_energy_meV_per_atom": {"50 K": 21, "100 K": 15, "200 K": -10, "298 K": -47, "600 K": -206, "1000 K": -476}, "vibrational_entropy_J_per_K_mol_atoms": {"50 K": 6.0, "100 K": 16.6, "200 K": 31.6, "298 K": 41.1, "600 K": 58.2, "1000 K": 70.9}, "isochoric_heat_capacity_J_per_K_mol_atoms": {"50 K": 11.0, "100 K": 19.3, "200 K": 23.3, "298 K": 24.2, "600 K": 24.7, "1000 K": 24.9}, "isochoric_specific_heat_at_298_K_J_per_g_K": 0.297, "mean_on_site_force_constant_N_per_m": {"Ca": 69, "La": 100, "In": 41, "Se": 67}, "rms_displacement_along_one_axis_at_298_K_Å": null, "rms_displacement_along_one_axis_at_0_K_Å": null, "rms_displacement_by_axis_at_298_K_Å": null}, "structure": {"cell": {"a": 7.341, "b": 4.29, "c": 7.541, "beta": 108.63}, "sites": [["Ca", "1a", 0, 0, 0], ["Ca", "1f", 0, 0.5, 0.5], ["La", "1e", 0.5, 0.5, 0], ["In", "1g", 0.5, 0, 0.5], ["Se", "2m", 0.2421, 0, 0.7562], ["Se", "2n", 0.2342, 0.5, 0.23]], "relaxed_in": "r²SCAN+rVV10", "starting_structure": "a calculated one from the Alexandria database"}, "ground_state": {"method": "r²SCAN+rVV10", "program": "dft", "energy_above_hull_meV_per_atom": 117, "magnetic_order": "none"}, "notes_on_the_results": {"notes": ["No mode is imaginary at the wavevectors that were calculated. Between them the interpolation dips to 12i cm⁻¹ in a few modes, which is probably its own error. Calculated directly at q = (1/5, 0, −1/5), where it gave 9i, the lowest mode is 18 cm⁻¹.", "The zone's boundary is listed only where a wave doubles the cell. The softest mode there has 54% of its kinetic energy on Se and 36% on La.", "The spectrum has no gap wider than 6 cm⁻¹.", "The displacements are unsettled and may be far off, and the sums at 50 to 200 K are less sure than the rest, since they rest on the longest waves, which the interpolation makes too soft.", "It's calculated as a metal, without LO–TO splitting, so if the real crystal has a gap, the top of each band of modes may be too low.", "The dispersion's lines are in the reciprocal axes of the conventional cell, and run from Γ up to the wave that doubles the primitive cell. A point with * is interpolated, which is least sure for the lowest branches, and can make a real mode imaginary. On a superlattice under 10 Å across, a low mode with * can be off by half or more, as one was in our test of HfVGe. Here the interpolation may well make the lowest modes too soft.", "The remaining notes are on the crystal's structure and ground state.", "The ground state's bands, in r²SCAN+rVV10, touch or overlap only slightly, and that functional can close a real gap."]}, "run_times": {"this_property": ["r²SCAN+rVV10 single point, 97 runs: from 14 s (8 atoms, 384 k-points) to 3.9 min (40 atoms, 90 k-points) on 16 vCPUs, summing to 91 min.", "phonopy, phonon spectrum and thermal properties from given force constants (8 atoms): 2 s on 4 vCPUs (Intel Xeon).", "phonopy, phonon density of states from given force constants (8 atoms): 2 s on 4 vCPUs (Intel Xeon).", "phonopy, phonon dispersion from given force constants (8 atoms): 1 s on 4 vCPUs (Intel Xeon).", "Together these used 24 vCPU-hours."]}}